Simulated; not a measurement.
{"formula": "Nb2Co3Pt2", "space_group": "C2/m", "property": "electric field gradients and quadrupole couplings", "method": {"name": "r²SCAN", "program": "dft", "known_error": "These runs use the DFT code's usual PAW data, as the ground state did."}, "notes": ["The gradients are for atoms at rest. Vzz is the tensor's principal value of largest size. A coupling is the size of eQVzz/h, for the isotope's tabulated quadrupole moment Q (Stone, IAEA, INDC(NDS)-0833, 2021). A site's number counts its element's sites in the structure's order.", "Spin–orbit coupling is left out, which can move the gradients at and beside Pt. In our tests it moved some heavy elements' by next to nothing, and Bi's in Bi₂Se₃ by over half.", "We haven't compared a gradient at Pt with measurement, so the known error doesn't cover it.", "The gradients are those of the magnetic state, whose order, uneven filling of the orbitals or slight distortion can give a site a gradient or an asymmetry that the structure's symmetry forbids. Where it makes a site's atoms differ, the largest is given. An NQR line leaves out the hyperfine field of that order, which would split it.", "The remaining notes are on the crystal's structure and ground state.", "r²SCAN puts the magnetic metals Cr, Fe and Co too low in energy beside many of their compounds, so one that has been made can seem unstable, most of all where that element is among its competing phases.", "r²SCAN can give a metal moments that are too large, or that the real one lacks, and can choose the wrong order."], "caution": "Some of these results are doubtful; see the notes after them.", "structure": {"cell": {"a": 8.628, "b": 3.755, "c": 6.086, "beta": 98.78}, "sites": [["Nb", "4i", 0.4173, 0, 0.259], ["Co", "2a", 0, 0, 0], ["Co", "4i", 0.2918, 0, 0.8729], ["Pt", "4i", 0.1399, 0, 0.4156]], "relaxed_in": "r²SCAN", "starting_structure": "a calculated one from the Alexandria database"}, "values": {"sites": {"Nb": {"Vzz_1e21_V_per_m2": 3.84, "asymmetry": 0.91, "isotope": "93Nb", "quadrupole_coupling_size_MHz": 29.7, "highest_NQR_line_MHz": 4.6}, "Co1": {"Vzz_1e21_V_per_m2": -4.25, "asymmetry": 0.04, "isotope": "59Co", "quadrupole_coupling_size_MHz": 43.2, "highest_NQR_line_MHz": 9.26}, "Co2": {"Vzz_1e21_V_per_m2": 3.73, "asymmetry": 0.66, "isotope": "59Co", "quadrupole_coupling_size_MHz": 37.9, "highest_NQR_line_MHz": 7.74}, "Pt": {"Vzz_1e21_V_per_m2": -6.03, "asymmetry": 0.02, "Vzz_axis": "along its bonds to Nb and Pt"}}}, "ground_state": {"method": "r²SCAN", "program": "dft", "energy_above_hull_meV_per_atom": 88, "magnetic_order": "ferromagnetic", "kind_of_order_is_decided_in_this_method": false}, "notes_on_the_results": {"notes": ["By Löwdin's projections in the DFT code, Pt's d orbitals hold 8.90 electrons, and dxy + dx²−y² − (dxz + dyz)/2 − dz² is 0.00, with z along the axis of Vzz. These counts move charge from anions to cations, so they compare only between sites with like neighbours, and to about 0.03 electron. A positive imbalance makes Vzz more positive, but uneven p orbitals, which aren't counted, often outweigh it.", "The gradient at Pt is what is left of large parts that cancel.", "At Nb, Co1 and Co2, a coarser mesh of k-points may change the gradient by up to a quarter, or by 0.04 × 10²¹ V/m² where it is small.", "Where the asymmetry is near 1, Vzz's sign and axis say little.", "The remaining notes are on the crystal's structure and ground state.", "The magnetic order is undecided, since the lowest states are too close to rank with confidence."]}, "run_times": {"this_property": ["r²SCAN single point with electric field gradients (7 atoms, 4,224 k-points, spin-polarised): 2.8 min on 16 vCPUs (Intel Xeon).", "r²SCAN single point with electric field gradients on a coarser k-mesh as a check (7 atoms, 1,944 k-points, spin-polarised): 2.3 min on 16 vCPUs (Intel Xeon).", "r²SCAN single point (7 atoms, 960 k-points, spin-polarised): 66 s on 16 vCPUs (AMD EPYC).", "Together these used 99 vCPU-minutes."]}}